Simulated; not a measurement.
{"formula": "Sr3La4O9", "space_group": "Cc", "property": "relaxed structure and formation energy", "method": {"name": "r²SCAN", "program": "dft", "known_error": "On oxides and halides in our tests, it missed measured formation enthalpies by 0.07 eV per atom and volumes by 1% on average. Its competing phases and elements may have used one too. Put on one zero, their energies agreed within 0.13 meV per atom in nine of ten, but about one magnetic run in fifty ended in another state."}, "notes": ["A learned potential took the relaxation's first steps, and DFT finished it. No distortion of lower symmetry was looked for, except any that an order of spins or orbitals brings, so the crystal may be unstable against one.", "The hull is built from a list of measured and predicted phases of these elements, in the same method. Most of those were relaxed by a learned potential and then loosely by DFT, which in a few left the potential's cell as it was.", "A label such as Sr1 counts that element's sites, in the structure's order.", "The formation energy is relative to fcc Sr (ferromagnetic in r²SCAN, unlike the real metal; the moments lower that metal by about 8 meV per Sr atom), double hcp La and O₂ molecules.", "The relaxed crystal is itself among the listed phases, one from the Materials Project.", "The gap in r²SCAN is typically 20 to 30% too narrow, by our tests."], "values": {"formation_energy_eV_per_atom": -3.379, "energy_above_hull_meV_per_atom": 38, "cohesive_energy_eV_per_atom": 6.3, "band_gap_eV": 4.29, "gap_is_direct": false, "least_direct_gap_eV": 4.32, "density_g_per_cm3": 6.13, "volume_Å3_per_atom": 16.31, "magnetic_order": "none", "dimensions_of_bonding": 3, "is_polar": true, "nearest_neighbours_Å": {"La–O": 2.33, "Sr–O": 2.47}, "neighbours": {"Sr1": "8 O (7 at 2.53 to 2.79 and 1 at 3.34 Å)", "Sr2 and Sr3": "7 O at 2.47 to 2.80 Å", "La1": "7 O (6 at 2.34 to 2.58 and 1 at 3.15 Å) [1 more O at 3.64 Å]", "La2 and La4": "6 O at 2.33 to 2.56 Å", "La3": "8 O (7 at 2.34 to 2.82 and 1 at 3.17 Å)", "O1": "2 La at 2.34 and 3.15 Å and 3 Sr (1 at 2.47, 1 at 2.51 and 1 at 2.53 Å)", "O2": "3 La (1 at 2.46, 1 at 2.50 and 1 at 2.58 Å) and 3 Sr (1 at 2.61, 1 at 2.74 and 1 at 2.77 Å)", "O3": "2 La at 2.34 and 2.46 Å and 3 Sr (1 at 2.56, 1 at 2.59 and 1 at 2.80 Å)", "O4": "4 La (3 at 2.42 to 2.50 and 1 at 3.17 Å) and 2 Sr at 2.62 and 2.71 Å", "O5": "3 La (1 at 2.37, 1 at 2.45 and 1 at 2.54 Å) and 2 Sr at 2.54 and 2.79 Å", "O6": "3 La (1 at 2.37, 1 at 2.46 and 1 at 2.63 Å) and 2 Sr at 2.55 and 2.66 Å", "O7": "4 La at 2.45 to 2.67 Å and 2 Sr at 2.66 and 3.34 Å", "O8": "2 La at 2.33 and 2.50 Å and 3 Sr (2 at 2.56 and 1 at 2.80 Å)", "O9": "4 La at 2.43 to 2.82 Å and 2 Sr at 2.62 and 2.77 Å"}, "shortest_distances_of_other_pairs_Å": {"Sr–Sr": 3.45, "Sr–La": 3.46, "La–La": 3.55}, "lowest_mixture_of_other_formulas": [{"formula": "La2O3", "space_group": "P-3m1", "share_of_atoms": 0.625, "formation_energy_eV_per_atom": -3.683, "structure_is_from": "the Materials Project"}, {"formula": "SrO", "space_group": "Fm-3m", "share_of_atoms": 0.375, "formation_energy_eV_per_atom": -2.976, "structure_is_from": "the Materials Project"}], "energy_above_that_mixture_meV_per_atom": 38}, "structure": {"cell": {"a": 11.781, "b": 7.293, "c": 13.427, "beta": 115.21}, "sites": [["Sr", "4a", 0, 0.0652, 0], ["Sr", "4a", 0.0964, 0.1603, 0.276], ["Sr", "4a", 0.1809, 0.4188, 0.9453], ["La", "4a", 0.0961, 0.3593, 0.6592], ["La", "4a", 0.3056, 0.1249, 0.5674], ["La", "4a", 0.3541, 0.3124, 0.225], ["La", "4a", 0.376, 0.1292, 0.863], ["O", "4a", 0.0643, 0.1377, 0.847], ["O", "4a", 0.0927, 0.2656, 0.4725], ["O", "4a", 0.1281, 0.3467, 0.1071], ["O", "4a", 0.1983, 0.0576, 0.682], ["O", "4a", 0.2924, 0.4299, 0.8196], ["O", "4a", 0.3316, 0.1756, 0.3971], ["O", "4a", 0.3696, 0.1863, 0.0443], ["O", "4a", 0.3823, 0.4195, 0.622], ["O", "4a", 0.481, 0.0244, 0.7516]], "relaxed_in": "r²SCAN", "before_relaxation": {"source": "a calculated one from the Materials Project", "space_group": "Cc", "cell": {"a": 11.862, "b": 7.346, "c": 13.536, "beta": 115.44}, "sites": [["Sr", "4a", 0, 0.0627, 0], ["Sr", "4a", 0.098, 0.1634, 0.2752], ["Sr", "4a", 0.184, 0.413, 0.9445], ["La", "4a", 0.1006, 0.362, 0.6564], ["La", "4a", 0.3054, 0.119, 0.5646], ["La", "4a", 0.3602, 0.3148, 0.2251], ["La", "4a", 0.3768, 0.1308, 0.8603], ["O", "4a", 0.0683, 0.1305, 0.8513], ["O", "4a", 0.0942, 0.2697, 0.4702], ["O", "4a", 0.1347, 0.3415, 0.1078], ["O", "4a", 0.198, 0.062, 0.6798], ["O", "4a", 0.2941, 0.432, 0.8183], ["O", "4a", 0.3335, 0.176, 0.3949], ["O", "4a", 0.3742, 0.1926, 0.0429], ["O", "4a", 0.3812, 0.4165, 0.621], ["O", "4a", 0.4811, 0.0184, 0.7495]]}}, "notes_on_the_results": {"notes": ["Through its 8 O, Sr1 shares faces with 2 Sr and 3 La, edges with 2 Sr and 4 La, and corners with 2 Sr and 6 La. Through its 7 O, Sr2 shares faces with 1 Sr and 1 La, edges with 2 Sr and 7 La, and corners with 4 Sr and 3 La. Through its 7 O, Sr3 shares faces with 1 Sr and 2 La, edges with 2 Sr and 5 La, and corners with 4 Sr and 4 La. Through its 6 to 8 O, each La shares faces with 0 to 3 Sr and 1 to 3 La, edges with 3 to 5 Sr and 1 to 5 La, and corners with 2 to 5 Sr and 2 to 5 La.", "Learned potentials relaxed some other structures of this formula and put them higher, and DFT didn't calculate them. The nearest are in space groups R3 and P1, and are estimated to lie about 70 and 160 meV per atom higher.", "No moments survive from a start with parallel spins.", "The band gap is indirect, from the zone-boundary point k = (1, 0, 0) to Γ. The least direct gap lies at Γ. Here k is in the reciprocal axes of the conventional cell."]}, "run_times": {"relaxation_and_ground_state": ["The learned potential PET-MAD, first guess at the structure, which DFT may not use (32 atoms): 12 s on 4 vCPUs (Intel Xeon).", "r²SCAN single point, 2 runs (32 atoms): 24 s (24 k-points, spin-polarised) and 65 s (80 k-points) on 16 vCPUs.", "r²SCAN relaxation (32 atoms, 24 k-points, 5 steps): 25 s on 16 vCPUs (AMD EPYC).", "r²SCAN single point with band energies, 2 runs (32 atoms, 24 k-points): 22 s (bands at 10 k-points) and 52 s (bands at 54 k-points) on 16 vCPUs (AMD EPYC).", "Together these used 51 vCPU-minutes."]}}